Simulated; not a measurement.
{"formula": "RbLiSiH6", "space_group": "P312", "property": "effective masses", "method": {"name": "r²SCAN without spin–orbit coupling or phonons, as the bare bands' conductivity masses, averaged over each edge's carriers at 300 K", "program": "The DFT code and BoltzTraP2 26.3.1", "known_error": "In our tests against HSE06 with spin–orbit coupling, r²SCAN's mean masses were 8% off for the electrons of 12 semiconductors and 13% off for the holes of nine, which were mostly too light."}, "notes": ["A carrier's mass is the harmonic mean over directions.", "The distance to the next band is the least at one k-point, among the states within 0.1 eV of the edge.", "Coordinates of k are in the reciprocal axes of the conventional cell.", "The remaining notes are on the crystal's structure and ground state.", "The gap in r²SCAN is typically 20 to 30% too narrow, by our tests."], "structure": {"cell": {"a": 4.748, "c": 5.828}, "sites": [["Rb", "1a", 0, 0, 0], ["Li", "1d", "1/3", "2/3", 0.5], ["Si", "1f", "2/3", "1/3", 0.5], ["H", "6l", 0.4, 0.0507, 0.6583]], "relaxed_in": "r²SCAN", "starting_structure": "a calculated one from the Alexandria database"}, "values": {"electron_mass_mₑ": 0.48, "electron_masses_by_direction_mₑ": {"in the ab plane": 0.55, "along c": 0.38}, "electron_density_of_states_mass_mₑ": 0.48, "effective_density_of_conduction_states_at_300_K_per_cm3": 8.4e+18, "conduction_bottom_at": "Γ", "distance_to_the_next_conduction_band_eV": 2.07, "hole_mass_mₑ": 1.7, "hole_masses_by_direction_mₑ": {"in the ab plane": 2.0, "along c": 1.3}, "hole_density_of_states_mass_mₑ": 2.6, "effective_density_of_valence_states_at_300_K_per_cm3": 1.1e+20, "valence_top_at": "near k = (0.33, 0.33, 0.1)", "distance_to_the_next_valence_band_eV": 0.54}, "ground_state": {"method": "r²SCAN", "program": "dft", "energy_above_hull_meV_per_atom": 43, "magnetic_order": "none"}, "run_times": {"this_property": ["r²SCAN single point with band energies, 3 runs (9 atoms, 81 k-points): from 7 s (bands at 1 k-point) to 15 s (bands at 69 k-points) on 4 vCPUs (Intel Xeon), summing to 33 s.", "r²SCAN single point with band energies, 3 runs (9 atoms, 81 k-points): from 5 s (bands at 262 k-points) to 10 s (bands at 320 k-points) on 16 vCPUs (Intel Xeon), summing to 25 s.", "BoltzTraP2, band interpolation and Boltzmann transport (9 atoms, 3 bands, 396 irreducible k-points): 6 s on 4 vCPUs (AMD EPYC).", "Together these used 9.3 vCPU-minutes."]}}